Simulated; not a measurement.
{"formula": "FeGe2O4", "space_group": "P4_122", "property": "refractive index and optical absorption", "method": {"name": "r²SCAN+U by independent particles, moved to HSE06's gap, without excitons, local fields, phonons or spin–orbit coupling", "program": "dft", "known_error": "We have no test on magnets, and in our tests on 54 other crystals with direct gaps over 1.2 eV, it missed the refractive index measured below the gap by 3% on average."}, "notes": ["In a magnet one shift for all transitions is crude, and those within an ion's own shell, which colour many such crystals, are missing.", "The onsets share the error of HSE06's gap. In our tests on 44 magnetic insulators of 3d metals, HSE06 missed the measured gap, mostly an edge of absorption, by 0.7 eV on average, and was usually too wide.", "The remaining notes are on the crystal's structure and ground state.", "In our tests on oxides, the gap in r²SCAN with a U missed measured ones by 0.5 eV on average, and was about as often too wide as too narrow.", "r²SCAN+U can choose the wrong magnetic order, or give one to a crystal that really has none."], "caution": "The crystal's structure or ground state is in some doubt; see the notes after the results.", "structure": {"cell": {"a": 6.386, "c": 8.177}, "sites": [["Fe", "4a", 0, 0.2535, 0], ["Ge", "4b", 0.5, 0.2638, 0], ["Ge", "4c", 0.2505, 0.2505, 0.375], ["O", "8d", 0.072, 0.2868, 0.7579], ["O", "8d", 0.29, 0.4882, 0.9878]], "relaxed_in": "r²SCAN+U (U = 2.5 eV on Fe)", "starting_structure": "a calculated one from the Open Quantum Materials Database"}, "values": {"refractive_index_at_long_wavelengths": 2.25, "electronic_permittivity": 5.08, "refractive_index_at_589_nm": 2.4, "refractive_index_at_589_nm_by_polarisation": {"across c": 2.42, "along c": 2.36}, "birefringence_at_long_wavelengths": 0.055, "birefringence_at_589_nm": 0.062, "abbe_number": null, "onset_of_direct_absorption_at_1_per_μm_eV": 2.97, "onset_above_band_gap_eV": 0.47, "onset_of_direct_absorption_at_10_per_μm_eV": 3.3, "direct_absorption_at_589_nm_per_μm": 0, "efficiency_of_an_ideal_solar_cell_0.5_μm_thick_by_direct_absorption_percent": 4.4}, "ground_state": {"method": "r²SCAN+U", "program": "dft", "energy_above_hull_meV_per_atom": 238, "magnetic_order": "ferromagnetic", "kind_of_order_is_decided_in_this_method": false}, "notes_on_the_results": {"notes": ["Every transition is moved up by 0.44 eV, which makes the least direct gap 2.61 eV, as in HSE06. The band gap in HSE06 is 2.50 eV, and without phonons nothing is absorbed between the two.", "The transition across r²SCAN+U's least direct gap, at Γ, is forbidden or nearly so: its Kane energy 2|p|²/m is under 0.01 eV. The first transition at that point whose mean Kane energy is 1 eV or more lies 1.29 eV higher.", "Direct absorption that is under 1 per μm, but can still matter in a thick piece, begins at the least direct gap of 2.61 eV.", "The polarisations' onsets lie close together: their spread, from where one reaches 1 per μm to where all do, is 0.08 eV.", "Up to 10 eV, the mean ε₂, smoothed by 0.1 eV, has peaks of 4.9 at 3.9 eV and 4.8 at 7.3 eV.", "The mean index rises by 0.1454 from 656 to 486 nm, for an Abbe number of 9.6, which doesn't count, since the crystal absorbs at or near those wavelengths.", "Sunlight (AM1.5G) offers 6.2 mA/cm² above the band gap of 2.50 eV, of which a film 500 nm thick on a mirror, with no reflection at its front, absorbs 2.2 by direct transitions. With only the radiative loss of a perfect absorber with that gap, a film's efficiency would be 4.4%.", "The remaining notes are on the crystal's structure and ground state.", "The magnetic order is undecided, since the lowest states are too close to rank with confidence.", "The gap depends on the order: in r²SCAN+U and on the same k-points, another state, with opposed spins and no net moment, has a gap that is 0.15 eV wider."]}, "run_times": {"this_property": ["HSE06 single point with band energies (28 atoms, 32 k-points, bands at 1 k-point, spin-polarised): 2.3 min on 16 vCPUs (Intel Xeon).", "r²SCAN+U single point with independent-particle optics (28 atoms, 108 k-points, 240 bands, k·p interpolation between the k-points, spin-polarised): 64 s on 16 vCPUs (AMD EPYC).", "r²SCAN+U single point with independent-particle optics (28 atoms, 108 k-points, 1 k-point for the optics, 59 empty bands, spin-polarised): 53 s on 16 vCPUs (AMD EPYC).", "Together these used 69 vCPU-minutes."]}}